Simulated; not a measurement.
{"formula": "Zr(IO3)4", "space_group": "P4/n", "property": "orbital make-up of the electronic states", "method": {"name": "r²SCAN+rVV10, with Löwdin's projections of the states", "program": "our DFT code", "known_error": "In our tests on 61 crystals, our DFT code and VASP agreed within 0.05 eV on a centre and 1 point on a share nine times in ten, but another choice of orbitals often changes a share by 10 to 60% of itself, and typically moves a centre by 0.1 eV, or by 0.3 for an early metal's d and 0.7 for a metal's p."}, "notes": ["Our DFT code projects the states on free atoms' orbitals, made orthogonal by Löwdin's method, and our own script averages over energy, so counts and shares are approximate.", "A shell's centre is the mean energy of the middle 80% of its filled states, over all its element's atoms, and its marks are the means around their 10% and 90% points. Its count includes its share of the bonds, so a formally empty shell has one too.", "What a shell has below the lowest energy that is counted, as in the 2s bands of N, O and F, is left out, so its count can be short.", "Energies are from the valence-band top, and states are counted down to −12 eV. A shell may have gaps between its marks, so its centre is a mean and needn't be a level. Weight in a distant band can pull a mark far out, and the centre too.", "The shares of the highest filled and the lowest empty state are means over any states that are degenerate with them. Those within 0.3 eV can differ, since a flatter band nearby can outweigh that state.", "The rest of the states lies in shells that aren't named, such as most elements' outer s, or in no orbital, as between the atoms. Most metals' empty p shells aren't projected on, so their neighbours' counts and shares take in part of that weight.", "These states are calculated without spin–orbit coupling, which would split I 5p.", "The remaining notes are on the crystal's structure and ground state.", "The gap in r²SCAN+rVV10 is typically 20 to 30% too narrow, by our tests."], "values": {"filled_shells": {"Zr 4d": {"electrons_per_atom": 1.7, "centre_eV": -3.63, "lower_mark_eV": -6.8, "upper_mark_eV": -1.4}, "I 5p": {"electrons_per_atom": 2.2, "centre_eV": -4.97, "lower_mark_eV": -7.1, "upper_mark_eV": -1.8}, "O 2p": {"electrons_per_atom": 4.9, "centre_eV": -2.25, "lower_mark_eV": -5.6, "upper_mark_eV": -0.4}}, "shares_within_0.3_eV_of_the_valence_band_top_percent": {"O 2p": 90, "I 5p": 4, "the rest": 6}, "shares_within_0.3_eV_of_the_conduction_band_bottom_percent": {"I 5p": 53, "O 2p": 26, "Zr 4d": 7, "the rest": 14}, "shares_of_the_highest_filled_state_percent": {"O 2p": 89, "I 5p": 4, "the rest": 7}, "shares_of_the_lowest_empty_state_percent": {"I 5p": 57, "O 2p": 29, "the rest": 14}}, "structure": {"origin_choice": 2, "cell": {"a": 8.375, "c": 7.362}, "sites": [["Zr", "2c", 0.25, 0.25, 0.0582], ["I", "8g", 0.0016, 0.0319, 0.7276], ["O", "8g", -0.0006, 0.6506, 0.4481], ["O", "8g", 0.0428, 0.1765, 0.2211], ["O", "8g", 0.045, 0.34, 0.9037]], "relaxed_in": "r²SCAN+rVV10", "starting_structure": "a measured one from the Crystallography Open Database"}, "ground_state": {"method": "r²SCAN+rVV10", "program": "our DFT code", "energy_above_hull_meV_per_atom": 0, "magnetic_order": "none"}, "run_times": {"this_property": ["Our DFT code, r²SCAN+rVV10 single point with density of states (34 atoms, 36 k-points, 392-point k-mesh for the density of states): 52 s on 16 vCPUs (AMD EPYC)."]}}